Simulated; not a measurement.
{"formula": "Pb5GeCl12", "space_group": "C2/m", "property": "relaxed structure and formation energy", "method": {"name": "r²SCAN+rVV10", "program": "dft", "known_error": "On layered crystals in our tests, it missed measured formation enthalpies by 0.08 eV per atom and volumes by 1.9% on average. Its competing phases and elements may have used any of our builds. Put on one zero, their energies agreed within 0.13 meV per atom in nine of ten, but about one magnetic run in fifty ended in another state."}, "notes": ["The values with spin–orbit coupling rest on a further run, with no atom moved. All the others leave it out. In our tests on four compounds of Pb, formation energies lay 0.12 eV per atom below measured enthalpies on average without the coupling, and 0.03 below with it.", "The hull is built from a list of measured and predicted phases of these elements, in the same method. Most of those were relaxed by a learned potential and then loosely by DFT, which in a few left the potential's cell as it was.", "Without spin–orbit coupling, which lowers free atoms of Tl, Pb, Bi and Po, the cohesive energy is too high.", "A label such as Pb1 counts that element's sites, in the structure's order.", "The formation energy is relative to fcc Pb, diamond Ge and Cl₂ molecules.", "Our list of phases has no other structure of this formula, so none was compared.", "Without spin–orbit coupling, the gap in r²SCAN+rVV10 of a halide of Tl or Pb is typically about 10% too narrow.", "With spin–orbit coupling a gap in r²SCAN+rVV10 is usually too narrow, so it needn't be nearer the real one than the gap without."], "caution": "Some of these results are doubtful; see the notes after them.", "values": {"formation_energy_eV_per_atom": -1.282, "energy_above_hull_meV_per_atom": 98, "cohesive_energy_eV_per_atom": 3.24, "band_gap_eV": 2.77, "density_g_per_cm3": 4.81, "volume_Å3_per_atom": 29.44, "magnetic_order": "none", "formation_energy_with_spin_orbit_eV_per_atom": -1.194, "band_gap_with_spin_orbit_eV": 2.35, "dimensions_of_bonding": 2, "is_polar": false, "nearest_neighbours_Å": {"Ge–Cl": 2.71, "Pb–Cl": 2.88}, "neighbours": {"Pb1, Pb2 and Pb3": "6 Cl at 2.88 to 2.92 Å [PbCl₆ octahedron, angles 77 to 99°]", "Ge": "6 Cl at 2.71 Å [GeCl₆ octahedron, angles 84 to 96°]", "Cl1 and Cl3": "1 Ge at 2.71 Å and 2 Pb at 2.92 Å", "Cl2": "3 Pb at 2.88 Å", "Cl4": "3 Pb (2 at 2.91 and 1 at 2.92 Å)"}, "lowest_mixture_of_other_formulas": [{"formula": "PbCl2", "space_group": "Pnma", "share_of_atoms": 0.833, "formation_energy_eV_per_atom": -1.464, "structure_is_from": "the Materials Project"}, {"formula": "GeCl4", "space_group": "P2_1/c", "share_of_atoms": 0.139, "formation_energy_eV_per_atom": -1.155, "structure_is_from": "the Materials Project"}, {"formula": "Ge", "share_of_atoms": 0.028}], "energy_above_that_mixture_meV_per_atom": 98}, "structure": {"cell": {"a": 7.433, "b": 12.872, "c": 11.353, "beta": 102.62}, "sites": [["Pb", "2a", 0, 0, 0], ["Pb", "4g", 0, 0.3326, 0], ["Pb", "4h", 0, 0.1667, 0.5], ["Ge", "2d", 0, 0.5, 0.5], ["Cl", "4i", 0.2304, 0, 0.6261], ["Cl", "4i", 0.3787, 0, 0.1314], ["Cl", "8j", 0.1981, 0.3441, 0.6265], ["Cl", "8j", 0.1213, 0.1659, 0.8617]], "relaxed_in": "r²SCAN+rVV10", "before_relaxation": {"source": "a calculated one from the Alexandria database", "space_group": "C2/m", "cell": {"a": 7.452, "b": 12.967, "c": 12.986, "beta": 90.15}, "sites": [["Pb", "2a", 0, 0, 0], ["Pb", "4g", 0, 0.3335, 0], ["Pb", "4h", 0, 0.1667, 0.5], ["Ge", "2d", 0, 0.5, 0.5], ["Cl", "4i", 0.188, 0, 0.6107], ["Cl", "4i", 0.3342, 0, 0.1183], ["Cl", "8j", 0.1559, 0.344, 0.6108], ["Cl", "8j", 0.1654, 0.1668, 0.8812]]}}, "notes_on_the_results": {"notes": ["DFT reaches this structure both by itself and after a learned potential has taken the relaxation's first steps. No distortion of lower symmetry was looked for, except any that an order of spins or orbitals brings, so the crystal may be unstable against one.", "Through their 6 Cl, Pb1 and Pb2 each share edges with 6 Pb. Through its 6 Cl, Pb3 shares edges with 3 Pb and 3 Ge. Through its 6 Cl, Ge shares edges with 6 Pb.", "The strongest bonds, judged by their lengths, form layers, and the shortest contact between those is Cl–Cl at 3.54 Å.", "No moments survive from a start with parallel spins.", "Whether the band gap is direct is left open, since the calculated cell is nearly 3 copies of a smaller one, whose bands it folds together."]}, "run_times": {"relaxation_and_ground_state": ["The learned potential PET-MAD, first guess at the structure, which DFT may not use (18 atoms): 13 s on 4 vCPUs (AMD EPYC).", "r²SCAN+rVV10 single point, 2 runs (18 atoms, 18 k-points, spin-polarised): 12 s each on 16 vCPUs (Intel Xeon).", "r²SCAN+rVV10 single point (18 atoms, 12 k-points): 16 s on 4 vCPUs (Intel Xeon).", "r²SCAN+rVV10 relaxation, 4 runs (18 atoms): from 6 s (12 k-points, 2 steps) to 17 s (18 k-points, 6 steps) on 16 vCPUs (Intel Xeon), summing to 49 s.", "r²SCAN+rVV10 single point with band energies (18 atoms, 18 k-points, bands at 76 k-points): 24 s on 16 vCPUs (Intel Xeon).", "r²SCAN+rVV10 single point with band energies (18 atoms, 18 k-points, bands at 5 k-points): 22 s on 4 vCPUs (Intel Xeon).", "r²SCAN+rVV10+SOC single point with band energies, 2 runs (18 atoms, 12 k-points): 25 s (with a search for the band edges over many further k-points) and 29 s (bands at 9 k-points) on 16 vCPUs (Intel Xeon).", "Together these used 44 vCPU-minutes."]}}